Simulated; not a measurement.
{"material": "amorphous Nb₀.₇Mg₀.₃O₂.₀₅ on monolayer MoS₂", "family": "amorphous insulators on monolayer channels", "design": {"channel": "MoS2", "host": "Nb", "guest": "Mg", "share": 0.3, "nitrogen": 0}, "what": "one periodic stack of amorphous Nb₀.₇Mg₀.₃O₂.₀₅ and monolayer MoS₂, with two interfaces", "formula": "Mg11Mo12Nb26H8O80S24", "method": "A stack is periodic, with one perfect trigonal prismatic sheet of 12 formula units between the two faces of a film of the insulator. The film was melted and quenched alone by the learned potential PET-MAD, with every mass set to 25 u, and four hydrogens on each face, which extra anions balance (two H₂O in an oxide). Restraints kept it within 21 Å, the anions apart, and each hydrogen on an anion near its face. That potential, with D3's dispersion, laid the sheet on the film and set the stack's height. Then r²SCAN+rVV10 relaxed its atoms for up to about eight steps at Γ, and r²SCAN at one other k-point lined up the sheet and the film's middle by the potentials at their atoms. The insulator's edges are medians over 6 cells of the glass alone, which PET-MAD quenched and r²SCAN relaxed. They are from PBE0 with 1/ε∞ of exact exchange, in one snapshot of PET-MAD's zero-point and 300 K vibrations. The sheet is cut from the 2H crystal, as r²SCAN+rVV10 relaxes that. Its edges are the free sheet's in HSE06, each moved as spin–orbit coupling moves r²SCAN's. The code is our DFT code, but for the crystal, the spin–orbit shifts and the glass's ε∞, which are VASP's.", "check_against_measurements": {"summary": "This method failed its check, against 20 barriers for holes by photoemission on MoS₂ and WS₂ of one or more layers. A change of insulator was 1.31 eV off (root mean square), where 0.5 was allowed and predicting no change gives 1.28. The values were 1.0 eV off, and the worst, one each of TiO₂ and ZnO, 2.5 eV. Three changes of channel on silica were 0.95 eV off, against 0.57. Six conduction edges by internal photoemission were from 0.4 eV too low to 1.4 eV too high. These figures are from before hydrogen was tethered to the anions in the melt. The channel's gap, which the barrier for electrons subtracts, is unchecked, as are the density, the permittivity and the bonds.", "properties": {}}, "caveats": ["The barriers rest on the dipoles of the film's faces, which the potential and the assumed amount of hydrogen set, and the standard errors leave that out. The potential feels no long-range field, and nothing keeps a film unpolarised. So a stack's barriers are for the film's middle, between faces whose own can differ by 2 eV. An insulator that is grown on a sheet may meet it quite differently, and its screening of the sheet's gap isn't included.", "A stack has a gap if r²SCAN gives it over 0.3 eV at its one k-point. The others are averaged in, and the mean is unsound if they are the majority.", "By our own rule, a cell is partly crystallised if its cations' strongest Bragg peak is over half a perfect crystal's. Glassy ones have 0.15 to 0.4 of it, and some lie between.", "The hybrid's gaps of these glasses can miss those of real films by about 2 eV either way. Silica's is 9.9 eV against a measured 8.9 (Afanas'ev and Stesmans, 2000).", "The quick quench leaves defects in some films, such as molecules of water, or silicon with under four anions."], "this_stack": {"electron_barrier_ev": 1.227, "hole_barrier_ev": 2.231, "r2scan_gap_at_one_k_point_ev": 2.102}, "mean_of_all_stacks": {"electron_barrier_ev": 1.201, "hole_barrier_ev": 2.256, "percent_with_a_gap": 100.0}, "partly_crystallised": false, "strongest_bragg_peak_of_the_cations": 0.295, "closest_pair_across_without_hydrogen": {"atoms": "S–Nb", "angstrom": 2.93}, "hydrogens_on_no_anion": 0, "oxygens_with_two_or_more_hydrogens": 2, "quench_ps": 15.6, "structure_from_learned_potential": {"lattice_angstrom": [[11.0, 0.0, 0.0], [-5.5, 9.526, 0.0], [0.0, 0.0, 24.097]], "sites_fractional": [["Mo", 0.2021, 0.6902, 0.0652], ["S", 0.8685, 0.358, 0.0009], ["S", 0.8689, 0.3582, 0.1301], ["Mo", 0.37, 0.0249, 0.065], ["S", 0.0355, 0.6908, 0.0011], ["S", 0.0363, 0.6901, 0.1302], ["Mo", 0.2056, 0.1916, 0.0649], ["S", 0.8699, 0.8581, 0.002], ["S", 0.8703, 0.8566, 0.1308], ["Mo", 0.3685, 0.524, 0.0647], ["S", 0.0359, 0.1913, 0.0028], ["S", 0.0401, 0.1957, 0.128], ["Mo", 0.5371, 0.8583, 0.0654], ["S", 0.202, 0.5249, 0.0003], ["S", 0.2032, 0.5255, 0.1297], ["Mo", 0.5365, 0.3577, 0.065], ["S", 0.2023, 0.0234, 0.0005], ["S", 0.2049, 0.0261, 0.1297], ["Mo", 0.7022, 0.6899, 0.0661], ["S", 0.3703, 0.3578, 0.0001], ["S", 0.3704, 0.3583, 0.1293], ["Mo", 0.8687, 0.0242, 0.0666], ["S", 0.5374, 0.6917, 0.0007], ["S", 0.5343, 0.6901, 0.1294], ["Mo", 0.7029, 0.1911, 0.0656], ["S", 0.3698, 0.8574, 0.0009], ["S", 0.3693, 0.8575, 0.1294], ["Mo", 0.869, 0.5241, 0.0656], ["S", 0.5372, 0.1913, 0.0007], ["S", 0.5362, 0.1918, 0.1296], ["Mo", 0.0374, 0.8574, 0.0661], ["S", 0.7033, 0.5251, 0.001], ["S", 0.7015, 0.523, 0.1301], ["Mo", 0.0362, 0.3609, 0.0653], ["S", 0.7043, 0.0252, 0.0013], ["S", 0.7022, 0.025, 0.1307], ["Mg", 0.7025, 0.7471, 0.4457], ["Mg", 0.9917, 0.8417, 0.4179], ["Nb", 0.8903, 0.859, 0.254], ["O", 0.6799, 0.6287, 0.6917], ["O", 0.3405, 0.0037, 0.6305], ["O", 0.0605, 0.3899, 0.526], ["O", 0.2434, 0.7353, 0.6516], ["O", 0.7741, 0.6448, 0.7978], ["O", 0.1813, 0.0312, 0.728], ["Nb", 0.4267, 0.7451, 0.4031], ["O", 0.4899, 0.7753, 0.6685], ["O", 0.783, 0.1652, 0.7965], ["O", 0.0527, 0.3908, 0.8231], ["O", 0.3308, 0.6881, 0.8438], ["O", 0.6807, 0.7919, 0.241], ["Nb", 0.6889, 0.4525, 0.5105], ["Nb", 0.056, 0.5526, 0.4945], ["O", 0.9654, 0.8048, 0.7323], ["O", 0.5215, 0.878, 0.4694], ["O", 0.664, 0.0374, 0.5713], ["O", 0.3295, 0.3782, 0.3542], ["O", 0.1265, 0.6258, 0.57], ["O", 0.0267, 0.6671, 0.802], ["O", 0.7086, 0.4222, 0.4353], ["O", 0.6124, 0.2506, 0.5287], ["Nb", 0.3972, 0.4534, 0.4931], ["Mg", 0.014, 0.2786, 0.593], ["Nb", 0.8684, 0.5837, 0.7471], ["O", 0.4278, 0.5908, 0.4388], ["O", 0.1448, 0.1068, 0.3296], ["O", 0.2172, 0.32, 0.4625], ["O", 0.9298, 0.0594, 0.238], ["O", 0.8988, 0.3672, 0.6211], ["Mg", 0.9966, 0.1495, 0.3118], ["Nb", 0.8014, 0.5603, 0.3409], ["O", 0.2959, 0.5341, 0.7468], ["O", 0.8769, 0.5187, 0.5249], ["O", 0.9834, 0.4083, 0.435], ["Nb", 0.134, 0.8664, 0.7788], ["O", 0.64, 0.377, 0.3314], ["Nb", 0.4248, 0.1719, 0.5704], ["Nb", 0.7157, 0.9826, 0.6383], ["O", 0.9827, 0.9128, 0.6074], ["Nb", 0.2678, 0.8456, 0.5781], ["Nb", 0.5402, 0.2584, 0.3941], ["O", 0.3779, 0.9836, 0.2617], ["O", 0.5826, 0.1322, 0.4248], ["O", 0.0247, 0.5218, 0.7225], ["O", 0.4262, 0.2983, 0.4423], ["O", 0.6019, 0.7674, 0.7821], ["O", 0.3379, 0.8431, 0.3782], ["O", 0.4574, 0.7004, 0.3231], ["Nb", 0.1357, 0.6932, 0.382], ["O", 0.8117, 0.8996, 0.6939], ["O", 0.9025, 0.9781, 0.8045], ["O", 0.3666, 0.1326, 0.3614], ["O", 0.4935, 0.2687, 0.6427], ["O", 0.9096, 0.6236, 0.6605], ["O", 0.1639, 0.4536, 0.6425], ["Nb", 0.0195, 0.5378, 0.6454], ["Nb", 0.7841, 0.8157, 0.7692], ["Nb", 0.2769, 0.4763, 0.3086], ["O", 0.106, 0.3461, 0.2855], ["O", 0.2244, 0.5795, 0.3604], ["Mg", 0.5524, 0.4672, 0.6302], ["O", 0.6978, 0.8116, 0.5982], ["Nb", 0.2286, 0.3711, 0.7032], ["O", 0.0273, 0.1898, 0.3946], ["Mg", 0.1605, 0.5797, 0.7887], ["O", 0.2167, 0.2198, 0.6558], ["Nb", 0.3499, 0.639, 0.6199], ["O", 0.1307, 0.8537, 0.5362], ["O", 0.89, 0.8583, 0.4862], ["O", 0.278, 0.8397, 0.7593], ["O", 0.4653, 0.1181, 0.741], ["Mg", 0.2232, 0.9897, 0.3035], ["O", 0.7241, 0.5856, 0.5845], ["O", 0.005, 0.1581, 0.8827], ["O", 0.6199, 0.0012, 0.2935], ["O", 0.8543, 0.9205, 0.3223], ["O", 0.74, 0.4002, 0.7429], ["O", 0.1042, 0.8329, 0.3539], ["Nb", 0.2254, 0.1888, 0.3973], ["O", 0.3985, 0.7807, 0.5651], ["Nb", 0.8017, 0.7401, 0.6317], ["O", 0.0636, 0.2258, 0.7384], ["O", 0.0693, 0.9021, 0.2438], ["O", 0.8186, 0.6575, 0.2756], ["O", 0.4851, 0.3759, 0.5507], ["O", 0.136, 0.034, 0.4469], ["O", 0.3534, 0.5298, 0.551], ["Mg", 0.6719, 0.1984, 0.7429], ["Mg", 0.4179, 0.9129, 0.698], ["Mg", 0.5012, 0.6369, 0.7223], ["O", 0.6349, 0.8383, 0.3918], ["O", 0.0107, 0.1344, 0.5302], ["Nb", 0.9602, 0.2053, 0.8102], ["O", 0.9028, 0.1161, 0.6384], ["O", 0.2513, 0.1288, 0.5486], ["O", 0.9659, 0.5533, 0.3392], ["O", 0.6307, 0.0442, 0.6889], ["Nb", 0.3609, 0.1811, 0.7053], ["O", 0.1692, 0.9627, 0.8473], ["O", 0.7985, 0.6894, 0.3889], ["O", 0.378, 0.3389, 0.7404], ["Nb", 0.9942, 0.2528, 0.4625], ["Nb", 0.6076, 0.0543, 0.4967], ["Mg", 0.0265, 0.0495, 0.6812], ["O", 0.4138, 0.515, 0.6543], ["O", 0.4128, 0.0087, 0.5306], ["O", 0.6132, 0.5697, 0.4859], ["Nb", 0.6432, 0.8578, 0.3082], ["O", 0.8001, 0.1324, 0.4731], ["O", 0.3792, 0.515, 0.2399], ["Nb", 0.0414, 0.9805, 0.5309], ["O", 0.2309, 0.6662, 0.4571], ["O", 0.0156, 0.6761, 0.4418], ["H", 0.9813, 0.1132, 0.206], ["H", 0.4689, 0.9965, 0.2756], ["H", 0.4747, 0.5917, 0.2366], ["H", 0.365, 0.9442, 0.225], ["H", 0.4208, 0.7118, 0.8267], ["H", 0.114, 0.0029, 0.8607], ["H", 0.3467, 0.7732, 0.8615], ["H", 0.0571, 0.2404, 0.9052]]}, "structure_after_r2scan": {"lattice_angstrom": [[11.0, 0.0, 0.0], [-5.5, 9.526, 0.0], [0.0, 0.0, 24.097]], "sites_fractional": [["Mo", 0.2324, 0.7114, 0.0642], ["S", 0.8992, 0.3786, 0.9996], ["S", 0.8989, 0.3786, 0.1296], ["Mo", 0.3996, 0.0451, 0.0642], ["S", 0.0656, 0.7123, 0.9998], ["S", 0.0664, 0.7108, 0.1296], ["Mo", 0.2347, 0.2116, 0.0643], ["S", 0.8995, 0.8787, 0.0009], ["S", 0.8981, 0.8761, 0.1304], ["Mo", 0.3982, 0.5439, 0.0636], ["S", 0.0664, 0.2124, 0.0016], ["S", 0.0695, 0.2151, 0.1283], ["Mo", 0.5667, 0.8783, 0.0642], ["S", 0.2316, 0.5449, 0.999], ["S", 0.2333, 0.5459, 0.1291], ["Mo", 0.5663, 0.3782, 0.064], ["S", 0.2321, 0.0439, 0.9996], ["S", 0.2346, 0.0458, 0.1295], ["Mo", 0.7313, 0.7103, 0.0649], ["S", 0.3996, 0.3775, 0.9989], ["S", 0.4003, 0.3785, 0.1288], ["Mo", 0.8987, 0.0448, 0.0656], ["S", 0.5663, 0.7113, 0.9992], ["S", 0.5627, 0.7092, 0.1284], ["Mo", 0.7331, 0.2112, 0.0645], ["S", 0.3997, 0.8783, 0.9994], ["S", 0.3995, 0.8781, 0.1289], ["Mo", 0.8991, 0.5451, 0.0646], ["S", 0.5667, 0.2113, 0.9995], ["S", 0.5662, 0.2117, 0.1291], ["Mo", 0.0668, 0.8783, 0.0653], ["S", 0.733, 0.5456, 0.9996], ["S", 0.7316, 0.5436, 0.1295], ["Mo", 0.0662, 0.3805, 0.0647], ["S", 0.7343, 0.045, 0.9997], ["S", 0.7314, 0.0444, 0.1299], ["Mg", 0.6948, 0.738, 0.4447], ["Mg", 0.9849, 0.8394, 0.4157], ["Nb", 0.8927, 0.8645, 0.2517], ["O", 0.67, 0.6192, 0.6944], ["O", 0.3265, 0.001, 0.6311], ["O", 0.0507, 0.3846, 0.5261], ["O", 0.2309, 0.7315, 0.6532], ["O", 0.7624, 0.6337, 0.7989], ["O", 0.1663, 0.0176, 0.7274], ["Nb", 0.4241, 0.7442, 0.4025], ["O", 0.4723, 0.7615, 0.6701], ["O", 0.7679, 0.149, 0.796], ["O", 0.0368, 0.3756, 0.8232], ["O", 0.312, 0.6767, 0.8443], ["O", 0.6838, 0.7973, 0.24], ["Nb", 0.6831, 0.449, 0.5137], ["Nb", 0.0502, 0.5502, 0.4947], ["O", 0.9481, 0.7917, 0.731], ["O", 0.5156, 0.8742, 0.4698], ["O", 0.6561, 0.028, 0.571], ["O", 0.3233, 0.3772, 0.3556], ["O", 0.1257, 0.6164, 0.5715], ["O", 0.0106, 0.6549, 0.8012], ["O", 0.6998, 0.4139, 0.4391], ["O", 0.6046, 0.2467, 0.532], ["Nb", 0.3905, 0.4498, 0.4931], ["Mg", 0.0015, 0.2699, 0.5926], ["Nb", 0.8533, 0.5714, 0.7458], ["O", 0.4254, 0.5907, 0.4395], ["O", 0.1412, 0.107, 0.3298], ["O", 0.2092, 0.3171, 0.4635], ["O", 0.9356, 0.0661, 0.2365], ["O", 0.8864, 0.3583, 0.6198], ["Mg", 0.9945, 0.1523, 0.3118], ["Nb", 0.8006, 0.5613, 0.3369], ["O", 0.2805, 0.5212, 0.7481], ["O", 0.874, 0.5203, 0.5264], ["O", 0.9813, 0.4101, 0.4341], ["Nb", 0.1158, 0.8554, 0.7796], ["O", 0.6399, 0.3777, 0.3323], ["Nb", 0.4145, 0.1683, 0.5708], ["Nb", 0.7046, 0.9721, 0.6389], ["O", 0.9704, 0.9047, 0.6074], ["Nb", 0.2586, 0.8398, 0.5798], ["Nb", 0.5362, 0.2593, 0.3952], ["O", 0.3783, 0.9868, 0.2624], ["O", 0.5696, 0.1282, 0.4271], ["O", 0.01, 0.5113, 0.722], ["O", 0.4185, 0.297, 0.443], ["O", 0.5878, 0.7559, 0.7823], ["O", 0.336, 0.8424, 0.3789], ["O", 0.4569, 0.6993, 0.3226], ["Nb", 0.1316, 0.6915, 0.3823], ["O", 0.7987, 0.8894, 0.6937], ["O", 0.8909, 0.9643, 0.8035], ["O", 0.3617, 0.134, 0.3624], ["O", 0.4837, 0.2627, 0.6435], ["O", 0.897, 0.6136, 0.6596], ["O", 0.1508, 0.4433, 0.6434], ["Nb", 0.0069, 0.5283, 0.6446], ["Nb", 0.7692, 0.8008, 0.7696], ["Nb", 0.2773, 0.4779, 0.3086], ["O", 0.1056, 0.35, 0.2856], ["O", 0.2241, 0.5808, 0.3612], ["Mg", 0.5406, 0.4603, 0.6315], ["O", 0.6823, 0.7982, 0.6], ["Nb", 0.2159, 0.3589, 0.7042], ["O", 0.0215, 0.1875, 0.3949], ["Mg", 0.1416, 0.565, 0.7893], ["O", 0.204, 0.2093, 0.6554], ["Nb", 0.3345, 0.6277, 0.6199], ["O", 0.1198, 0.8427, 0.5374], ["O", 0.8827, 0.8513, 0.4852], ["O", 0.2633, 0.8334, 0.7626], ["O", 0.4512, 0.1051, 0.7403], ["Mg", 0.2217, 0.9915, 0.3037], ["O", 0.7136, 0.5771, 0.5867], ["O", 0.9925, 0.1407, 0.882], ["O", 0.6237, 0.0031, 0.2952], ["O", 0.8557, 0.9213, 0.3213], ["O", 0.7248, 0.3881, 0.7422], ["O", 0.1026, 0.8326, 0.3537], ["Nb", 0.2195, 0.1873, 0.3982], ["O", 0.3908, 0.7773, 0.5675], ["Nb", 0.793, 0.7341, 0.6339], ["O", 0.0498, 0.213, 0.7386], ["O", 0.071, 0.9045, 0.2428], ["O", 0.8192, 0.6612, 0.2728], ["O", 0.4745, 0.3709, 0.5517], ["O", 0.1284, 0.0299, 0.447], ["O", 0.3447, 0.525, 0.5515], ["Mg", 0.6587, 0.1865, 0.7427], ["Mg", 0.4025, 0.8989, 0.7004], ["Mg", 0.4854, 0.6251, 0.7232], ["O", 0.6335, 0.8366, 0.3919], ["O", 0.9996, 0.1265, 0.53], ["Nb", 0.9452, 0.1902, 0.8104], ["O", 0.8906, 0.1083, 0.6387], ["O", 0.2405, 0.1213, 0.5477], ["O", 0.9649, 0.5537, 0.3376], ["O", 0.6158, 0.0317, 0.6883], ["Nb", 0.3466, 0.167, 0.7044], ["O", 0.1456, 0.9495, 0.8483], ["O", 0.793, 0.6846, 0.3868], ["O", 0.3644, 0.3254, 0.7402], ["Nb", 0.9853, 0.251, 0.4623], ["Nb", 0.5975, 0.0494, 0.4984], ["Mg", 0.0138, 0.0408, 0.6811], ["O", 0.3996, 0.504, 0.6553], ["O", 0.4037, 0.0039, 0.532], ["O", 0.6069, 0.5641, 0.4873], ["Nb", 0.6443, 0.8576, 0.3083], ["O", 0.7915, 0.1363, 0.4736], ["O", 0.3832, 0.5125, 0.2409], ["Nb", 0.0325, 0.9745, 0.5301], ["O", 0.225, 0.6652, 0.4583], ["O", 0.0087, 0.6728, 0.4409], ["H", 0.9971, 0.1242, 0.2071], ["H", 0.4678, 0.999, 0.2772], ["H", 0.4766, 0.5928, 0.2364], ["H", 0.3703, 0.9522, 0.225], ["H", 0.3998, 0.6923, 0.8278], ["H", 0.0871, 0.9869, 0.8614], ["H", 0.3313, 0.7689, 0.8554], ["H", 0.046, 0.2213, 0.9055]]}, "definitions": "The barrier for holes is the channel's valence edge less the insulator's, and that for electrons is the insulator's conduction edge less the channel's. By our own rule, the glass's valence edge passes over one filled level for every 20 anions, which in oxides usually puts it 0.2 to 0.7 eV under the highest, and with nitrogen can put it further. Its conduction edge passes over up to as many empty levels that are spread over fewer than ten atoms.", "run_times": ["r²SCAN and HSE06 on the channel in our DFT code, 2 runs (3 to 12 atoms): 8 to 30 s each on 16 vCPUs (AMD EPYC, Intel Xeon).", "melt, quench and vibrations of the glass with PET-MAD, 6 runs (104 atoms): 2,151 to 2,569 s each on 4 vCPUs (AMD EPYC).", "r²SCAN relaxation of the glass in our DFT code, 6 runs (104 atoms): 253 to 961 s each on 16 vCPUs (AMD EPYC, Intel Xeon).", "levels of the glass in our DFT code, once with HSE06 and twice with dielectric-dependent PBE0, 6 runs (104 atoms): 271 to 392 s each on 16 vCPUs (AMD EPYC).", "melt and quench of the film with PET-MAD, 16 runs (125 atoms): 2,096 to 6,480 s each on 4 vCPUs (AMD EPYC).", "relaxation of the sheet on the film with PET-MAD and D3, 16 runs (161 atoms): 483 to 1,402 s each on 4 vCPUs (AMD EPYC).", "r²SCAN+rVV10 relaxation of the stack in our DFT code, 16 runs (161 atoms): 61 to 208 s each on 16 vCPUs (AMD EPYC, Intel Xeon)."]}